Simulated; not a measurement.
{"formula": "Sr8Bi3AsI4", "space_group": "R-3m", "property": "electric field gradients and quadrupole couplings", "method": {"name": "r²SCAN+rVV10", "program": "dft", "known_error": "In our tests on 74 crystals, 83 quadrupole couplings of various elements lay typically 10% from the measured ones, and within 25% four times in five, though small ones can be far off."}, "notes": ["The gradients are for atoms at rest. Vzz is the tensor's principal value of largest size. A coupling is the size of eQVzz/h, for the isotope's tabulated quadrupole moment Q (Stone, IAEA, INDC(NDS)-0833, 2021, and for Bi arXiv:2503.19488). A site's number counts its element's sites in the structure's order. The gradients are calculated with harder PAW data than usual, which can change the gradients at elements other than Bi by about a tenth.", "Spin–orbit coupling is left out, which can move the gradients at and beside Bi and I. In our tests it moved some heavy elements' by next to nothing, and Bi's in Bi₂Se₃ by over half.", "The remaining notes are on the crystal's structure and ground state.", "The ground state's two gaps alone don't show whether spin–orbit coupling has inverted the bands.", "Without spin–orbit coupling, the gap in r²SCAN+rVV10 of a compound of Pb, Bi or Po can be far wider than the real one, as it is in PbTe and Bi₂Te₃.", "With spin–orbit coupling a gap in r²SCAN+rVV10 is usually too narrow, unless the bands are inverted, so it needn't be nearer the real one than the gap without."], "caution": "Some of these results are doubtful; see the notes after them.", "values": {"sites": {"Sr1": {"Vzz_1e21_V_per_m2": 3.11, "asymmetry": 0.0, "isotope": "87Sr", "quadrupole_coupling_size_MHz": 22.9, "highest_NQR_line_MHz": 3.82}, "Sr2": {"Vzz_1e21_V_per_m2": 3.2, "asymmetry": 0.22, "isotope": "87Sr", "quadrupole_coupling_size_MHz": 23.6, "highest_NQR_line_MHz": 3.91}, "Bi": {"Vzz_1e21_V_per_m2": 12.8, "asymmetry": 0.61, "Vzz_axis": "at 55° to its shortest bond (to Sr)", "isotope": "209Bi", "quadrupole_coupling_size_MHz": 131, "highest_NQR_line_MHz": 21.1}, "As": {"Vzz_1e21_V_per_m2": 4.13, "asymmetry": 0.0, "isotope": "75As", "quadrupole_coupling_size_MHz": 31.0, "highest_NQR_line_MHz": 15.5}, "I1": {"Vzz_1e21_V_per_m2": -6.98, "asymmetry": 0.0, "isotope": "127I", "quadrupole_coupling_size_MHz": 116, "highest_NQR_line_MHz": 34.9}, "I2": {"Vzz_1e21_V_per_m2": 4.7, "asymmetry": 0.88, "isotope": "127I", "quadrupole_coupling_size_MHz": 78.1, "highest_NQR_line_MHz": 21.1}}}, "structure": {"cell": {"a": 9.624, "c": 23.384}, "sites": [["Sr", "6c", 0, 0, 0.2388], ["Sr", "18h", 0.1605, 0.8395, 0.57], ["Bi", "9d", 0.5, 0, 0.5], ["As", "3b", 0, 0, 0.5], ["I", "3a", 0, 0, 0], ["I", "9e", 0.5, 0, 0]], "relaxed_in": "r²SCAN+rVV10", "starting_structure": "a calculated one from the Alexandria database"}, "ground_state": {"method": "r²SCAN+rVV10", "program": "dft", "energy_above_hull_meV_per_atom": 20, "magnetic_order": "none"}, "notes_on_the_results": {"notes": ["By Löwdin's projections, Bi's p orbital along the axis of Vzz holds 1.37 electrons, and the two across it 1.36 each on average. These counts move charge from anions to cations, so they compare only between sites with like neighbours, and to about 0.03 electron. In our tests an imbalance of under 0.2 electron followed the gradient poorly.", "Where the asymmetry is near 1, Vzz's sign and axis say little."]}, "run_times": {"this_property": ["r²SCAN+rVV10 single point with electric field gradients (16 atoms, 4×4×4 k-mesh, 800 eV cutoff): 3.4 min on 4 vCPUs (Intel Xeon).", "r²SCAN+rVV10 single point (16 atoms, 4×4×4 k-mesh): 90 s on 4 vCPUs (Intel Xeon).", "Together these used 19 vCPU-minutes."]}}